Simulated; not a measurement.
{"formula": "Ba3Bi(BO3)3", "space_group": "R-3", "property": "spin–orbit splittings at the band edges", "method": {"name": "r²SCAN with spin–orbit coupling", "program": "dft", "known_error": "In our tests on 11 semiconductors with no atom heavier than tellurium, r²SCAN's split-off energies were typically 5% under the measured ones (in Carrier and Wei, arXiv:cond-mat/0403409), while its gaps are usually too narrow, and its spin splittings have had only one test against measurement (Sakano et al., arXiv:1205.3005)."}, "notes": ["The bands, and so the gap, were made self-consistent with spin–orbit coupling, with no atom moved.", "The crystal has an inversion, which with time reversal keeps every level twofold, so no band's spins are split.", "Coordinates of k are in the reciprocal axes of the conventional cell.", "The remaining notes are on the crystal's structure and ground state.", "With spin–orbit coupling a gap in r²SCAN is usually too narrow, so it needn't be nearer the real one than the gap without."], "values": {"r²SCAN_gap_without_the_coupling_eV": 3.82, "r²SCAN_gap_with_the_coupling_eV": 3.14, "valence_top_at": "near k = (0, 1, 0.06)", "conduction_bottom_at": "zone-boundary point k = (0.5, 0.5, 0)", "valence_spin_splitting_meV": 0, "valence_spin_splitting_coefficient_α_eV_Å": 0, "conduction_spin_splitting_meV": 0, "conduction_spin_splitting_coefficient_α_eV_Å": 0}, "structure": {"cell": {"a": 12.983, "c": 9.657}, "sites": [["Ba", "18f", 0.0394, 0.4667, 0.3074], ["Bi", "3a", 0, 0, 0], ["Bi", "3b", 0, 0, 0.5], ["B", "18f", 0.0576, 0.1968, 0.2381], ["O", "18f", 0.0058, 0.2569, 0.1839], ["O", "18f", 0.0386, 0.879, 0.1554], ["O", "18f", 0.0535, 0.1775, 0.3804]], "relaxed_in": "r²SCAN", "starting_structure": "a guess, made by putting other elements into another crystal's structure, and relaxing or resizing it with learned potentials"}, "ground_state": {"method": "r²SCAN", "program": "dft", "energy_above_hull_meV_per_atom": 0, "magnetic_order": "none"}, "notes_on_the_results": {"notes": ["Without the coupling, the conduction edge at the zone-boundary point k = (0.5, 0.5, 0) has three levels within 623 meV. With it, the second pair of levels there lies 293 meV higher than the first, and the third 1.54 eV higher. The closest fit to one threefold level has a split-off energy of 1.33 eV, with the reverse of the coupling's sign in p orbitals. That doesn't count as a value, since levels so far apart may be unrelated, and fit by chance.", "Without the coupling, the valence edge isn't a threefold level that lies clear of the other bands, so it gets no split-off energy.", "The remaining notes are on the crystal's structure and ground state.", "Without spin–orbit coupling, a wide gap in r²SCAN of an oxide of Bi is typically within about 10% of the measured edge of absorption."]}, "run_times": {"this_property": ["r²SCAN+SOC single point with band energies (32 atoms, 3×3×3 k-mesh, with a search for the band edges over many further k-points): 22 s on 16 vCPUs (AMD EPYC)."]}}